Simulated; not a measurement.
{"material": "amorphous SiO₂/largely crystalline HfO₂ with an oxide layer of Tm", "family": "dipole layers between amorphous silica and largely crystalline hafnia", "design": {"dopant": "Tm", "codopant": null, "share": 50}, "added_cations_1e14_per_cm2": {"Tm": 7.26}, "method": "Learned potentials made this structure. NEP89 quenched the two films, and PET-MAD relaxed them, and then, with every mass set to 25 u, melted the middle of the stack at 5000 K, held it at 3200 K for 4.5 ps, cooled it to 1400 K in 9 ps and then to 100 K, and relaxed it. r²SCAN in our DFT code at 500 eV (PAW, Γ point, dipole correction) then relaxed it for up to 12 steps, towards 0.12 eV/Å. Atoms tagged 0 stayed where the potentials put them, and those tagged 2 moved as one body. The undoped stacks' and crystalline oxides' values were calculated beforehand in our DFT code, with the same PAW files. A threshold shift is the vacuum step of a blank, which is the same stack with a layer of HfO₂, less this stack's. The learned potential is poor for open 4f shells, so it melted Lu in place of Tm, and only the DFT relaxation tells the two apart. There Tm is trivalent, with its 4f electrons held in the core, so their levels are left out of the gap.", "check_against_measurements": "This method missed its check: for six elements, differences between mean shifts were 0.32 V off, where 0.25 was allowed and predicting no change gives 0.44. That supports a large change's direction, and not its size. The other quantities are unchecked. No measured shift was compared for Tm.", "limits": "There is no silicon channel, gate metal or fixed charge, and the layer was put at the interface by hand. The potentials have no explicit long-range electrostatics. PET-MAD's energies favour large dipoles more than r²SCAN's do, so it probably exaggerates differences between layers. The slab's free faces can set its gap. The melt's height is fixed by an assumed volume for each oxide, which the added thickness mostly repeats.", "note": "This is one small glass. Its step scatters from glass to glass by 0.6 to 1.2 V, depending on the layer, so only the mean of many is a prediction. A state's shares are as our DFT code divides it among the atoms, and another division would give other shares.", "caution": "Some of these results are doubtful; see the notes after them.", "zero_of_the_shifts": "The blank only adds HfO₂ to HfO₂, which should shift nothing, yet its vacuum step lies 0.26 ± 0.05 V from that of the stack with no layer, for an unknown cause. So the zero of these shifts is unsure by about that much, and those from the blank were mostly more negative than the measured ones.", "threshold_shift_of_all_cells_V": {"mean": -0.266, "standard_error": 0.083, "cells": 126, "mean_from_the_stack_with_no_layer": -0.01}, "r2SCAN": {"vacuum_step_hafnia_less_silica_eV": -2.478, "slab_gap_eV": 2.982, "highest_filled_state_shares": {"O": 0.95, "Si": 0.02, "Hf": 0.0, "Tm": 0.03}, "lowest_empty_state_shares": {"O": 0.39, "Si": 0.0, "Hf": 0.6, "Tm": 0.0}, "threshold_shift_V": 1.461, "largest_force_left_eV_per_angstrom": 0.114, "dopants": {"Tm": {"effective_coordination_number": 5.13, "oxygen_bond_angstrom": 2.205, "share_of_its_oxygens_on_Si": 0.61, "share_of_its_oxygens_on_Hf": 0.35}}, "Si_O_Si_bridges": 39, "oxygens_on_one_Si": 18, "O_O_bonds": 0}, "structure_from_the_learned_potentials": {"cell_angstrom": [10.5, 10.5, 29.0], "elements": "O Si O O O Si Si Si Si O O Si O O O O Si O O O O O O Si O Si O O O O O Si O O O O Si O O Si O O Si O Si Si O O O Si Si Si Si O Si Si O Si O O O Si Si O O O O O O O O O O Hf O O O Hf Hf Hf O O O Hf O O O O Hf Hf Hf Hf O Hf Hf O O O O O Hf Hf O O O Hf Hf Hf O O O O O O O Hf O O O O O O O Hf O O Hf Hf Hf O O Hf O O O O Hf O O O O O O Hf O O O Tm Tm Tm Tm O O O Tm Tm O Tm O O Tm O O O", "tags": "10011101111111000001100011010111011110101011100001010001110100000111000122221112212121111111212211222121222122221112111221121212211122112211221211111111111111111111", "positions_angstrom": [[2.583, 9.956, 12.56], [4.524, 10.298, 5.8], [1.972, 4.996, 6.346], [3.653, 0.058, 9.977], [5.22, 3.648, 10.807], [3.978, 3.004, 11.617], [3.104, 3.962, 6.917], [8.709, 0.524, 11.357], [5.191, 7.636, 10.19], [3.138, 10.104, 15.27], [4.175, 5.363, 15.99], [2.059, 9.578, 14.109], [3.823, 3.722, 13.045], [9.535, 3.97, 11.209], [4.598, 0.019, 7.438], [3.506, 0.895, 5.137], [0.924, 6.164, 6.812], [7.426, 4.479, 6.194], [9.435, 8.549, 8.51], [6.854, 4.902, 13.564], [5.213, 9.707, 12.436], [1.912, 10.171, 6.742], [0.801, 6.593, 8.381], [9.848, 1.529, 6.145], [10.146, 1.278, 11.657], [5.1, 5.965, 17.179], [3.828, 8.836, 5.576], [8.894, 3.3, 16.04], [4.62, 3.964, 6.249], [0.697, 4.183, 9.279], [2.714, 3.074, 10.596], [10.424, 7.54, 9.398], [3.237, 8.404, 8.095], [6.749, 7.732, 13.798], [5.034, 6.136, 9.704], [8.024, 10.027, 12.423], [3.879, 10.323, 11.599], [7.57, 10.186, 7.394], [2.333, 5.644, 10.777], [2.565, 8.672, 6.62], [0.705, 10.21, 14.73], [9.697, 3.078, 6.551], [10.231, 3.507, 15.141], [3.854, 8.283, 10.895], [2.276, 4.425, 9.742], [2.15, 1.126, 6.02], [9.974, 0.565, 7.458], [9.91, 5.659, 6.428], [6.497, 2.114, 6.781], [5.967, 4.78, 9.897], [7.138, 0.727, 6.21], [9.428, 2.681, 12.145], [8.919, 4.444, 6.899], [8.658, 4.427, 8.518], [4.135, 9.626, 8.723], [9.706, 4.718, 9.753], [5.52, 8.814, 9.137], [5.542, 8.098, 12.815], [6.092, 4.233, 8.396], [4.381, 1.406, 12.012], [2.488, 2.455, 6.916], [8.942, 10.105, 8.276], [6.124, 3.7, 6.852], [1.508, 7.546, 6.138], [8.492, 1.073, 5.365], [9.613, 6.314, 10.179], [8.607, 0.161, 9.797], [0.762, 8.305, 10.501], [3.309, 4.565, 8.382], [6.03, 0.002, 5.264], [0.724, 1.404, 5.288], [7.903, 1.971, 11.922], [3.593, 2.704, 22.045], [5.343, 3.821, 22.326], [0.096, 5.231, 21.844], [5.336, 5.192, 23.795], [9.748, 0.998, 17.663], [7.115, 0.657, 19.804], [6.246, 8.353, 18.707], [7.096, 1.238, 23.436], [7.094, 10.482, 21.854], [8.906, 1.391, 20.199], [1.842, 10.442, 23.808], [7.972, 1.7, 16.626], [7.09, 7.955, 22.037], [8.104, 0.815, 14.903], [2.231, 9.074, 20.104], [9.171, 8.416, 16.387], [10.462, 2.203, 19.31], [3.403, 0.142, 19.586], [0.174, 5.434, 19.711], [5.072, 2.638, 18.055], [3.581, 5.232, 21.844], [7.093, 4.76, 19.569], [8.846, 3.82, 22.329], [8.84, 5.195, 23.796], [8.102, 9.294, 19.465], [5.283, 4.084, 20.176], [8.848, 10.442, 23.806], [5.343, 10.443, 23.809], [5.34, 9.073, 22.336], [3.402, 4.951, 19.794], [3.59, 10.48, 21.852], [1.795, 7.97, 13.961], [0.095, 2.705, 22.047], [3.586, 6.483, 23.43], [1.844, 3.822, 22.333], [9.697, 8.938, 18.17], [0.095, 10.483, 21.848], [0.089, 7.957, 22.04], [5.347, 2.385, 23.855], [1.836, 7.635, 23.859], [1.708, 3.914, 20.294], [9.38, 7.376, 13.669], [1.64, 1.201, 19.298], [3.594, 1.236, 23.436], [4.164, 6.445, 18.503], [5.385, 9.313, 20.222], [6.574, 10.268, 17.78], [1.846, 2.385, 23.863], [5.341, 7.633, 23.858], [8.975, 4.2, 20.134], [1.983, 6.399, 19.786], [7.088, 6.486, 23.425], [5.974, 9.971, 14.862], [7.086, 5.231, 21.84], [2.406, 7.865, 18.412], [8.841, 9.073, 22.332], [0.095, 1.234, 23.436], [6.026, 4.694, 17.722], [1.687, 6.666, 16.946], [4.891, 10.372, 16.416], [7.097, 2.706, 22.042], [8.836, 7.635, 23.857], [4.033, 9.158, 18.031], [7.07, 6.656, 19.361], [1.839, 9.073, 22.333], [3.589, 7.956, 22.046], [7.142, 2.474, 18.557], [1.016, 2.685, 15.783], [1.84, 5.193, 23.806], [8.844, 2.386, 23.863], [5.906, 7.344, 16.916], [0.089, 6.487, 23.429], [6.305, 7.624, 11.405], [0.327, 4.059, 18.229], [9.865, 3.101, 13.616], [8.252, 9.046, 14.467], [1.444, 0.672, 16.531], [6.46, 0.91, 13.376], [7.908, 6.208, 12.414], [3.616, 1.15, 17.533], [3.396, 3.798, 18.146], [5.094, 1.393, 19.696], [0.248, 7.179, 15.233], [2.176, 7.426, 11.782], [0.309, 5.03, 15.214], [4.916, 5.225, 13.946], [7.29, 5.2, 10.642], [4.301, 7.133, 13.161], [1.941, 4.57, 16.689], [5.812, 1.848, 16.298], [10.083, 7.18, 18.931], [1.113, 9.304, 17.645]]}, "structure_after_r2SCAN": {"cell_angstrom": [10.5, 10.5, 29.0], "elements": "O Si O O O Si Si Si Si O O Si O O O O Si O O O O O O Si O Si O O O O O Si O O O O Si O O Si O O Si O Si Si O O O Si Si Si Si O Si Si O Si O O O Si Si O O O O O O O O O O Hf O O O Hf Hf Hf O O O Hf O O O O Hf Hf Hf Hf O Hf Hf O O O O O Hf Hf O O O Hf Hf Hf O O O O O O O Hf O O O O O O O Hf O O Hf Hf Hf O O Hf O O O O Hf O O O O O O Hf O O O Tm Tm Tm Tm O O O Tm Tm O Tm O O Tm O O O", "tags": "10011101111111000001100011010111011110101011100001010001110100000111000122221112212121111111212211222121222122221112111221121212211122112211221211111111111111111111", "positions_angstrom": [[2.609, 10.005, 12.403], [4.524, 10.298, 5.8], [1.972, 4.996, 6.346], [3.699, 0.147, 9.919], [5.154, 3.835, 10.891], [3.943, 3.051, 11.629], [3.104, 3.962, 6.917], [8.718, 0.552, 11.291], [5.25, 7.686, 10.058], [3.261, 10.18, 15.029], [4.296, 5.41, 15.682], [2.122, 9.64, 13.945], [3.768, 3.691, 13.097], [9.522, 4.027, 11.169], [4.598, 0.019, 7.438], [3.506, 0.895, 5.137], [0.924, 6.164, 6.812], [7.426, 4.479, 6.194], [9.435, 8.549, 8.51], [7.029, 4.835, 13.414], [5.246, 9.754, 12.331], [1.912, 10.171, 6.742], [0.801, 6.593, 8.381], [9.848, 1.529, 6.145], [10.146, 1.317, 11.586], [5.224, 5.958, 16.893], [3.828, 8.836, 5.576], [8.968, 3.332, 15.954], [4.62, 3.964, 6.249], [0.708, 4.196, 9.264], [2.695, 3.075, 10.597], [10.437, 7.563, 9.38], [3.237, 8.404, 8.095], [6.788, 7.663, 13.637], [5.044, 6.192, 9.591], [8.023, 10.048, 12.326], [3.928, 10.405, 11.514], [7.57, 10.186, 7.394], [2.37, 5.645, 10.751], [2.565, 8.672, 6.62], [0.788, 10.297, 14.554], [9.697, 3.078, 6.551], [10.262, 3.573, 15.002], [3.894, 8.337, 10.717], [2.283, 4.424, 9.722], [2.15, 1.126, 6.02], [9.974, 0.565, 7.458], [9.91, 5.659, 6.428], [6.497, 2.114, 6.781], [5.948, 4.841, 9.86], [7.138, 0.727, 6.21], [9.41, 2.713, 12.059], [8.919, 4.444, 6.899], [8.658, 4.427, 8.518], [4.135, 9.626, 8.723], [9.726, 4.747, 9.711], [5.582, 8.867, 9.027], [5.608, 8.139, 12.663], [6.092, 4.233, 8.396], [4.427, 1.468, 11.965], [2.488, 2.455, 6.916], [8.942, 10.105, 8.276], [6.124, 3.7, 6.852], [1.508, 7.546, 6.138], [8.492, 1.073, 5.365], [9.626, 6.337, 10.172], [8.597, 0.193, 9.753], [0.789, 8.333, 10.466], [3.309, 4.565, 8.382], [6.03, 0.002, 5.264], [0.724, 1.404, 5.288], [7.897, 1.996, 11.814], [3.659, 2.598, 21.665], [5.409, 3.714, 21.946], [0.162, 5.124, 21.464], [5.402, 5.085, 23.415], [9.893, 0.943, 17.388], [7.235, 0.636, 19.507], [6.505, 8.275, 18.447], [7.162, 1.131, 23.056], [7.159, 10.375, 21.474], [9.021, 1.396, 19.848], [1.908, 10.335, 23.428], [8.101, 1.667, 16.422], [7.156, 7.848, 21.656], [8.194, 0.851, 14.698], [2.262, 9.03, 19.778], [9.21, 8.514, 16.248], [10.628, 2.277, 19.071], [3.5, 0.067, 19.249], [0.242, 5.469, 19.319], [5.155, 2.589, 17.765], [3.647, 5.125, 21.464], [7.197, 4.645, 19.205], [8.912, 3.713, 21.949], [8.906, 5.088, 23.416], [8.278, 9.247, 19.296], [5.345, 3.997, 19.8], [8.914, 10.336, 23.426], [5.409, 10.336, 23.429], [5.406, 8.966, 21.956], [3.457, 4.864, 19.42], [3.656, 10.374, 21.472], [1.88, 8.031, 13.874], [0.161, 2.598, 21.667], [3.652, 6.376, 23.05], [1.909, 3.716, 21.952], [9.882, 9.107, 17.937], [0.161, 10.376, 21.468], [0.155, 7.85, 21.66], [5.413, 2.278, 23.475], [1.901, 7.528, 23.479], [1.744, 3.793, 19.92], [9.456, 7.45, 13.568], [1.729, 1.152, 18.952], [3.66, 1.129, 23.056], [4.275, 6.382, 18.218], [5.461, 9.16, 19.872], [6.753, 10.238, 17.555], [1.912, 2.278, 23.483], [5.407, 7.526, 23.478], [9.096, 4.122, 19.761], [2.08, 6.319, 19.488], [7.154, 6.379, 23.045], [6.12, 9.897, 14.684], [7.152, 5.124, 21.46], [2.492, 7.813, 18.111], [8.907, 8.966, 21.952], [0.161, 1.127, 23.056], [6.118, 4.655, 17.384], [1.853, 6.615, 16.652], [4.984, 10.302, 16.186], [7.163, 2.599, 21.662], [8.902, 7.528, 23.476], [4.099, 9.109, 17.72], [7.323, 6.546, 19.002], [1.905, 8.966, 21.953], [3.654, 7.849, 21.665], [7.21, 2.485, 18.29], [1.082, 2.738, 15.542], [1.906, 5.086, 23.426], [8.91, 2.279, 23.482], [6.041, 7.336, 16.668], [0.155, 6.38, 23.049], [6.367, 7.688, 11.259], [0.463, 4.127, 17.872], [9.842, 3.126, 13.52], [8.251, 9.069, 14.32], [1.568, 0.75, 16.325], [6.476, 0.984, 13.277], [8.053, 6.226, 12.288], [3.718, 1.108, 17.28], [3.48, 3.744, 17.764], [5.195, 1.304, 19.406], [0.303, 7.273, 15.14], [2.261, 7.465, 11.706], [0.333, 5.095, 15.005], [5.077, 5.255, 13.656], [7.28, 5.255, 10.576], [4.343, 7.184, 12.963], [2.151, 4.578, 16.231], [5.902, 1.784, 16.022], [10.311, 7.284, 18.59], [1.279, 9.27, 17.264]]}, "notes_on_the_results": {"known_limit": "Where our DFT code holds a lanthanide's 4f shell in the core, it uses pslibrary's PAW files with an added f projector. That projector was set by agreement with VASP, so a repeat in VASP isn't wholly independent. "}, "run_times": ["melt and quench of 2 cells with the learned potential PET-MAD, 64 runs (164 atoms): 2,026 to 4,630 s each on 4 vCPUs (AMD EPYC, Intel Xeon).", "r²SCAN relaxation in our DFT code, 127 runs (164 atoms): 117 to 1,345 s each on 16 vCPUs (AMD EPYC, Intel Xeon).", "HSE06 single point in our DFT code, 4 runs (164 atoms): 503 to 930 s each on 16 vCPUs (AMD EPYC, Intel Xeon)."]}